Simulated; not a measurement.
{"formula": "CuCd2(PO4)2", "space_group": "P-1", "property": "electronic permittivity and Born charges", "method": {"name": "HSE06 perturbation theory, with the ions held, on the structure from r²SCAN, in its magnetic order", "program": "dft", "known_error": "In our tests of HSE06 on 15 magnetic insulators, beside four in which it gave no value or didn't finish, the electronic permittivity was typically 6% from the measured one, and no crystal's mean error was much over 10%, except in two compounds of Eu, whose values were 20 and 51% too high."}, "notes": ["The indices and the reflectance, at normal incidence, hold well below the gap and above the vibrations, and the polarisability is by Clausius and Mossotti's relation. A single permittivity is a mean over directions, and the single index and the reflectance follow from the mean electronic permittivity. The principal indices are listed lowest first, and the birefringence is their spread.", "Tensors have x along a and y in the plane of a and b, and a Born tensor is that of the atom at its site's listed position, with a row for each direction of the field. An element's sites are numbered in the structure's order.", "The structure's stability wasn't tested in HSE06.", "The remaining notes are on the crystal's structure and ground state.", "r²SCAN can choose the wrong magnetic order, or give one to a crystal that really has none."], "caution": "The crystal's structure or ground state is in some doubt; see the notes after the results.", "structure": {"cell": {"a": 4.784, "b": 5.618, "c": 6.752, "alpha": 74.44, "beta": 86.59, "gamma": 70.13}, "sites": [["Cu", "1a", 0, 0, 0], ["Cd", "2i", 0.2964, 0.2813, 0.3096], ["P", "2i", 0.3726, 0.3171, 0.787], ["O", "2i", 0.204, 0.6028, 0.6767], ["O", "2i", 0.2301, 0.2236, 0.9929], ["O", "2i", 0.3091, 0.6941, 0.1621], ["O", "2i", 0.3801, 0.1333, 0.6519]], "relaxed_in": "r²SCAN", "starting_structure": "a measured one from the Crystallography Open Database"}, "values": {"electronic_permittivity": 2.99, "refractive_index": 1.73, "principal_refractive_indices": [1.676, 1.741, 1.773], "birefringence": 0.097, "reflectance_below_the_gap": 0.072, "electronic_polarisability_Å3_per_formula_unit": 15.7, "electronic_permittivity_tensor": [[3.08, -0.01, 0.08], [-0.01, 3.0, -0.12], [0.08, -0.12, 2.9]], "born_charges_e": [{"site": "Cu", "mean": 1.99, "tensor": [[2.54, 0.05, 0.31], [0.04, 2.03, -0.5], [0.14, -0.61, 1.39]]}, {"site": "Cd", "mean": 2.5, "tensor": [[2.35, -0.02, 0.12], [-0.16, 2.54, 0.03], [0.17, -0.02, 2.62]]}, {"site": "P", "mean": 3.47, "tensor": [[3.63, -0.09, -0.18], [0.17, 3.32, -0.11], [0.07, 0.24, 3.45]]}, {"site": "O1", "mean": -1.71, "tensor": [[-1.86, 0.38, -0.12], [0.3, -1.94, 0.37], [-0.11, 0.3, -1.32]]}, {"site": "O2", "mean": -1.72, "tensor": [[-1.76, -0.33, 0.56], [-0.29, -1.31, 0.04], [0.4, 0.03, -2.1]]}, {"site": "O3", "mean": -1.74, "tensor": [[-2.5, 0.08, -0.38], [0.01, -1.48, 0.37], [-0.39, 0.32, -1.22]]}, {"site": "O4", "mean": -1.8, "tensor": [[-1.13, -0.05, -0.15], [-0.04, -2.14, -0.45], [-0.21, -0.57, -2.11]]}]}, "ground_state": {"method": "r²SCAN", "program": "dft", "energy_above_hull_meV_per_atom": 0, "magnetic_order": "antiferromagnetic"}, "notes_on_the_results": {"notes": ["The remaining notes are on the crystal's structure and ground state.", "Without a U, the gap in r²SCAN of a compound with moments on an open d shell can be several times too narrow."]}, "run_times": {"this_property": ["HSE06 single point (26 atoms, 16 k-points, spin-polarised): 48 s on 16 vCPUs (AMD EPYC).", "HSE06 DFPT permittivity and Born charges with their ground state (26 atoms, 16 k-points, further k-points of its own for the field's response, spin-polarised): 5.3 min on 32 vCPUs (AMD EPYC).", "Together these used 3.0 vCPU-hours."]}}